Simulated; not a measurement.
{"formula": "La4GeSi", "space_group": "C2/c", "property": "Bader charges", "method": {"name": "r²SCAN, with Bader's analysis of the density", "program": "our DFT code", "known_error": "In our tests on over 100 crystals, our DFT code's and VASP's mean charges of an element differed by 0.01 e in the median, and by about 0.3 e at most, in perchlorates, where our DFT code's match a calculation with all the electrons."}, "notes": ["Sites are numbered by element in the order of the structure's list, and are given only where an element's atoms differ by 0.05 e or more.", "A Bader charge is not an oxidation state: in a salt it's usually smaller, and in an alloy it also counts how the atoms share the space.", "Our own script averages the atoms' charges, and gives any maximum of the density on a bond between two like atoms of a non-metal or metalloid to those atoms.", "Electrons between the atoms, as in an electride, count as an atom's unless the density has a maximum there."], "caution": "The crystal's structure or ground state is in some doubt; see the notes after the results.", "values": {"mean_charges_e": {"La": 0.9, "Ge": -1.61, "Si": -1.97}, "charges_of_unlike_sites_e": {"La1": 0.94, "La2": 0.85}, "mean_basin_volumes_Å3": {"La": 29.3, "Ge": 30.0, "Si": 34.2}}, "structure": {"cell": {"a": 9.264, "b": 13.637, "c": 6.673, "beta": 120.56}, "sites": [["La", "8f", 0.1271, 0.1841, 0.0909], ["La", "8f", 0.1835, 0.4264, 0.2786], ["Ge", "4e", 0, 0.9985, 0.25], ["Si", "4e", 0, 0.6276, 0.25]], "relaxed_in": "r²SCAN", "starting_structure": "a calculated one from the Alexandria database"}, "ground_state": {"method": "r²SCAN", "program": "our DFT code", "energy_above_hull_meV_per_atom": 75, "magnetic_order": "ferromagnetic", "kind_of_order_is_decided_in_this_method": false}, "notes_on_the_results": {"notes": ["The remaining notes are on the crystal's structure and ground state.", "The magnetic order is undecided, since the lowest states are too close to rank with confidence. DFT often gives a metal weak moments that the real one lacks, so this one's may not be real."]}, "run_times": {"this_property": ["Our DFT code, r²SCAN single point with Bader charges (12 atoms, 240 k-points, spin-polarised): 80 s on 16 vCPUs (AMD EPYC)."]}}